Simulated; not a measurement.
{"formula": "PdPtAu", "space_group": "P3m1", "property": "optical response and colour of a metal", "method": {"name": "r²SCAN", "program": "dft", "known_error": "In our tests on 21 metals, its reflectance near 633 nm missed the measured one by 4 percentage points in the median, but by 19 to 28 in copper, TiN and AuAl₂, and in an earlier test by 38 in VN."}, "notes": ["The spectrum is that of independent particles, without local fields or spin–orbit coupling. The free electrons' damping isn't calculated, but taken as 0.1 eV. The transitions between bands are smeared by 0.1 eV, and their lifetimes, which would smooth peaks and dips, are left out.", "A reflectance is a flat surface's at normal incidence, and the colour is that of its mirror reflection in daylight. They and ε are means over polarisations. The film is free-standing and has that mean ε, and the sunlight is AM1.5G. The sphere is far smaller than the wavelength, and a value for a range is a mean over photon energy.", "r²SCAN puts the filled d bands of Au too high, so any transitions from them begin too low, in a true metal by some tenths of an eV. These are the figures of the magnetic order that is given, and can change much with that order. The plasma energy and colour can be far off if the moments are false.", "The lowest plasmon is taken as the first energy at which ε₁ rises through zero with an ε₂ under 2, or under 5 if that zero is sharp."], "caution": "The crystal's structure or ground state is in some doubt; see the notes after the results.", "structure": {"cell": {"a": 2.807, "c": 6.97}, "sites": [["Pd", "1a", 0, 0, 0], ["Pt", "1b", "1/3", "2/3", 0.3242], ["Au", "1c", "2/3", "1/3", 0.6668]], "relaxed_in": "r²SCAN", "starting_structure": "a calculated one from the Materials Project"}, "values": {"unscreened_plasma_energy_of_free_electrons_eV": 6.47, "least_unscreened_plasma_energy_over_polarisations_eV": 5.98, "polarisation_of_plasmon_and_onset": "across c", "lowest_plasmon_eV": null, "interband_onset_eV": null, "reflectance_percent": {"450 nm": 63, "550 nm": 68, "633 nm": 70, "650 nm": 71}, "permittivity_at_633_nm": {"ε1": -14, "ε2": 19}, "interband_ε2": {"0.5 eV": 96, "0.75 eV": 57, "1 eV": 43, "1.25 eV": 34, "1.5 eV": 26, "2 eV": 18, "3 eV": 9.6, "5 eV": 4.7}, "plasmonic_quality_−ε1/ε2_at_633_nm": 0.77, "colour_CIELAB": {"L*": 86, "a*": 1, "b*": 4, "C*": 4}, "sunlight_absorbed_by_an_opaque_piece_percent": 27, "daylight_through_a_10_nm_film_percent": 24, "width_of_hyperbolic_range_eV": 0.0, "absorption_of_a_small_sphere_in_water_um2_per_um3": {"400 to 700 nm": 17, "700 to 1350 nm": 3.1}, "mean_interband_ε2_from_800_to_2500_nm": 47}, "ground_state": {"method": "r²SCAN", "program": "dft", "energy_above_hull_meV_per_atom": 61, "magnetic_order": "ferromagnetic", "kind_of_order_is_decided_in_this_method": false}, "notes_on_the_results": {"notes": ["The free electrons' plasma energy is 6.47 eV (6.7 across c and 6.0 along c). The plasmon is given for light polarised across c, where the crystal conducts best. That polarisation's ε₁ first rises through zero at 5.76 eV, but with an ε₂ of 4.1 that is too damped to count as a plasmon. With such a loss a zero counts only if its width is under a fifth of its energy, and this one's width is 4.22 eV. That polarisation has no plasmon up to 24 eV.", "For light polarised across c, the ε₂ of the transitions between bands is already over 1 at 0.3 eV, the lowest energy that is looked at, so no onset is given.", "At 633 nm, depending on the polarisation, it reflects 71% across c and 69% along c, a contrast of 2 points.", "The absorption of a small sphere of it in water has no strong, clear peak between 0.5 and 5 eV, but rises to 94 μm² per μm³ by 5 eV. The sphere's plasmon needs ε₁ near −3.5 and a small ε₂.", "The remaining notes are on the crystal's structure and ground state.", "The magnetic order is undecided, since the lowest states are too close to rank with confidence. DFT often gives a metal weak moments that the real one lacks, so this one's may not be real.", "The moments vanish in a run with spin–orbit coupling, so the magnetic order that is given may exist only without it."]}, "run_times": {"this_property": ["r²SCAN single point with independent-particle optics (3 atoms, 4,608 k-points, 56 bands, k·p interpolation between the k-points, spin-polarised): 3.0 min on 4 vCPUs (AMD EPYC)."]}}